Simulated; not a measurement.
{"formula": "WTe2", "space_group": "P6_3/mmc", "property": "quasiparticle band gap", "method": {"name": "G₀W₀ from r²SCAN, without phonons or spin–orbit coupling, but for the values that name the coupling", "program": "dft", "known_error": "In our tests on nine chalcogenides, nitrides and silicides of early transition metals, G₀W₀ from r²SCAN missed the measured gap by 0.15 eV on average, and was usually too wide."}, "notes": ["For the gap with spin–orbit coupling, each band edge is moved as the coupling moves it in r²SCAN.", "The DFT code gives the quasiparticle levels, and our own scripts extrapolate them in plane waves and k-points and interpolate them onto a denser mesh of k-points.", "Coordinates of k are in the reciprocal axes of the conventional cell.", "The remaining notes are on the crystal's structure and ground state.", "A real form can lie above another if it is made at high pressure or temperature. DFT can also misrank two forms, as r²SCAN puts rutile above anatase, and hcp Co above bcc."], "caution": "The crystal's structure or ground state is in some doubt; see the notes after the results.", "values": {"band_gap_eV": 1.23, "gap_type": "indirect", "valence_top_at": "Γ", "conduction_bottom_at": "near k = (0.2, 0.19, 0)", "least_direct_gap_eV": 1.33, "least_direct_gap_at": "K", "numerical_error_eV": 0.07, "quasiparticle_weight_at_valence_top": 0.75, "quasiparticle_weight_at_conduction_bottom": 0.76, "gap_between_the_same_states_in_r²SCAN_eV": 1.01, "gap_between_the_same_states_with_bare_exchange_eV": 5.0, "band_gap_with_spin_orbit_eV": 1.04, "gap_type_with_spin_orbit": "indirect, but nearly direct", "valence_top_with_spin_orbit_at": "K", "least_direct_gap_with_spin_orbit_eV": 1.08}, "measured": ["Measured on WTe2 (1T', 6-layer polytype): band gap 0.06 eV (quantum spin Hall monolayer on bilayer graphene/6H-SiC, ARPES).", "Measured on Te2W (Pmn21): band gap 0.07 eV (nanostructure, 1 layer, micro-focus laser ARPES at 30-40 K)."], "structure": {"cell": {"a": 3.539, "c": 14.212}, "sites": [["W", "2c", "1/3", "2/3", 0.25], ["Te", "4f", "1/3", "2/3", 0.6234]], "relaxed_in": "r²SCAN+rVV10", "starting_structure": "a calculated one from the Materials Project"}, "ground_state": {"method": "r²SCAN+rVV10", "program": "dft", "energy_above_hull_meV_per_atom": 30, "band_gap_eV": 0.97, "band_gap_with_spin_orbit_eV": 0.78, "magnetic_order": "none"}, "notes_on_the_results": {"notes": ["G₀W₀ starts from r²SCAN without rVV10, whose gap on this structure is 0.98 eV.", "In r²SCAN+rVV10 the valence-band top is at K, where G₀W₀'s band is too near its own top to tell which is higher.", "On 98 k-points, with the screening and the empty bands cut off at 100 eV, G₀W₀'s gap is an unconverged 1.14 eV. Extrapolating the mesh, from 54 and 98 points, changes that by +0.03 eV. Extrapolating the basis, by runs with harder PAW files and cutoffs of up to 260 eV on a coarser mesh, and by a remainder that is fitted to higher cutoffs in small cells, changes it by +0.05 eV. An edge lies between the mesh's points, where the correction is interpolated. The numerical error is about ±0.07 eV, mostly from the basis.", "The remaining notes are on the crystal's structure and ground state.", "The crystal lies 30 meV per atom above another structure of this formula, one from the Materials Project in space group Pmn2_1."]}, "run_times": {"this_property": ["G₀W₀@r²SCAN quasiparticle energies with their ground state, 5 runs (6 atoms): from 17 s (9 k-points, 396 bands, 100 eV screening cutoff) to 1.8 min (9 k-points, 1,527 bands, 260 eV screening cutoff) on 4 vCPUs (Intel Xeon), summing to 4.2 min.", "G₀W₀@r²SCAN quasiparticle energies with their ground state (6 atoms, 98 k-points, 396 bands, 100 eV screening cutoff): 16 s on 16 vCPUs (AMD EPYC).", "r²SCAN+rVV10 single point with band energies, 2 runs (6 atoms, 98 k-points): 5 s (bands at 24 k-points) and 7 s (bands at 2 k-points) on 4 vCPUs.", "r²SCAN single point, 2 runs (6 atoms): 4 s (98 k-points) and 4 s (363 k-points) on 4 vCPUs (AMD EPYC 9R45).", "r²SCAN single point with band energies, 4 runs (6 atoms, 98 k-points): from 4 s (bands at 24 k-points) to 6 s (bands at 4 k-points) on 4 vCPUs, summing to 22 s.", "r²SCAN+SOC single point with band energies (6 atoms, 98 k-points, with a search for the band edges over many further k-points): 10 s on 4 vCPUs (AMD EPYC 9R45).", "Together these used 25 vCPU-minutes."]}}